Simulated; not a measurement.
{"formula": "Pd2P2O7", "space_group": "C2/m", "property": "spin–orbit splittings at the band edges", "method": {"name": "r²SCAN with spin–orbit coupling", "program": "dft", "known_error": "In our tests on 11 semiconductors with no atom heavier than tellurium, r²SCAN's split-off energies were typically 5% under the measured ones (in Carrier and Wei, arXiv:cond-mat/0403409), while its gaps are usually too narrow, and its spin splittings have had only one test against measurement (Sakano et al., arXiv:1205.3005)."}, "notes": ["The bands, and so the gap, were made self-consistent with spin–orbit coupling, with no atom moved.", "The crystal has an inversion, which with time reversal keeps every level twofold, so no band's spins are split.", "Coordinates of k are in the reciprocal axes of the conventional cell."], "caution": "The crystal's structure or ground state is in some doubt; see the notes after the results.", "structure": {"cell": {"a": 7.978, "b": 8.468, "c": 4.498, "beta": 113.31}, "sites": [["Pd", "4g", 0, 0.3137, 0], ["P", "4i", 0.1746, 0, 0.4175], ["O", "2c", 0, 0, 0.5], ["O", "4i", 0.342, 0, 0.7476], ["O", "8j", 0.1802, 0.1491, 0.2387]], "relaxed_in": "r²SCAN", "starting_structure": "a calculated one from the Alexandria database"}, "values": {"r²SCAN_gap_without_the_coupling_eV": 1.04, "r²SCAN_gap_with_the_coupling_eV": 1.04, "valence_top_at": "near k = (0.75, 0, −0.37)", "conduction_bottom_at": "zone-boundary point k = (1, 0, −0.5)", "valence_spin_splitting_meV": 0, "valence_spin_splitting_coefficient_α_eV_Å": 0, "conduction_spin_splitting_meV": 0, "conduction_spin_splitting_coefficient_α_eV_Å": 0}, "ground_state": {"method": "r²SCAN", "program": "dft", "energy_above_hull_meV_per_atom": 46, "magnetic_order": "none"}, "notes_on_the_results": {"notes": ["Without the coupling, neither edge is a threefold level that lies clear of the other bands, so no split-off energy is given.", "The remaining notes are on the crystal's structure and ground state.", "The crystal lies 46 meV per atom above another structure of this formula, one from the Materials Project in space group C2/c.", "In our tests on compounds of Rh, Ir, Pd, Pt or Au with oxygen or a halogen, so narrow a gap in r²SCAN was typically 45 to 65% narrower than HSE06's, which may itself be too wide."]}, "run_times": {"this_property": ["r²SCAN+SOC single point with band energies (11 atoms, 75 k-points, with a search for the band edges over many further k-points): 10 s on 16 vCPUs (AMD EPYC)."]}}